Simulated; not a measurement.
{"formula": "Ca6RuTe2", "space_group": "P-62m", "property": "Mössbauer parameters", "of": {"nucleus": "99Ru"}, "method": {"name": "r²SCAN+rVV10", "program": "dft", "known_error": "In our tests its isomer shifts missed 11 measured ones by 0.06 mm/s on average, of a range of 1.9."}, "notes": ["The parameters are for atoms at rest. Velocities are for the γ ray of 89.4 keV. The coupling is eQVzz, for the excited level's tabulated quadrupole moment Q of +231 mb (Stone, IAEA, INDC(NDS)-0833, 2021).", "The hyperfine field rests on the calculated magnetic order, leaves out its orbital and dipolar parts, which can be as large, and isn't given as a value. In our tests on two oxides, with parallel spins, it was 0.9 and 2.9 times the measured one.", "The isomer shift is against Ru metal, from the density at the nucleus by a straight line that is fitted to the measured shifts of 11 sites. Four of those are complex ions, which we calculated in salts of our own choice. We haven't compared this nucleus's calculated couplings with measured ones.", "Spin–orbit coupling is left out, which can move the gradients at and beside Te. In our tests it moved some heavy elements' by next to nothing, and Bi's in Bi₂Se₃ by over half.", "The gradients are those of the magnetic state, whose order, uneven filling of the orbitals or slight distortion can give a site a gradient or an asymmetry that the structure's symmetry forbids."], "caution": "Some of these results are doubtful; see the notes after them.", "values": {"sites": {"Ru": {"isomer_shift_mm_per_s": -0.19, "quadrupole_coupling_mm_per_s": 0.38, "Vzz_1e21_V_per_m2": 4.96, "asymmetry": 0, "Vzz_axis": "along c", "contact_hyperfine_field_T": null}}}, "structure": {"cell": {"a": 8.308, "c": 4.431}, "sites": [["Ca", "3f", 0.3942, 0, 0], ["Ca", "3g", 0.7649, 0, 0.5], ["Ru", "1a", 0, 0, 0], ["Te", "2d", "1/3", "2/3", 0.5]], "relaxed_in": "r²SCAN+rVV10", "starting_structure": "a calculated one from the Alexandria database"}, "ground_state": {"method": "r²SCAN+rVV10", "program": "dft", "energy_above_hull_meV_per_atom": 118, "magnetic_order": "ferromagnetic", "kind_of_order_is_decided_in_this_method": false}, "notes_on_the_results": {"notes": ["At Ru, a coarser mesh of k-points changes the quadrupole coupling by 0.02 mm/s.", "At Ru the calculation gives a contact hyperfine field of −7.6 T, counted as positive along the crystal's net spin moment.", "By Löwdin's projections, Ru's d orbitals hold 7.71 electrons, and dxy + dx²−y² − (dxz + dyz)/2 − dz² is −0.13, with z along the axis of Vzz. These counts move charge from anions to cations, so they compare only between sites with like neighbours, and to about 0.03 electron. A positive imbalance makes Vzz more positive, but uneven p orbitals, which aren't counted, often outweigh it.", "The remaining notes are on the crystal's structure and ground state.", "The magnetic order is undecided, since the lowest states are too close to rank with confidence. DFT often gives a metal weak moments that the real one lacks, so this one's may not be real."]}, "run_times": {"this_property": ["r²SCAN+rVV10 single point with electric field gradients, 2 runs (9 atoms, spin-polarised): 1.9 min (896 k-points) and 3.2 min (1,900 k-points) on 16 vCPUs (Intel Xeon).", "r²SCAN+rVV10 single point, 2 runs (9 atoms, 396 k-points, spin-polarised): 66 s to 1.9 min each on 16 vCPUs (Intel Xeon).", "Together these used 2.2 vCPU-hours."]}}